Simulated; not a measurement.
{"formula": "Cd3BeO4", "space_group": "Pmn2_1", "property": "elastic stiffness", "method": {"name": "r²SCAN, from the stresses under strains of about 1% with the atoms relaxed, at 0 K", "program": "dft", "known_error": "In our tests of r²SCAN on semiconductors and insulators without moments, the bulk modulus was typically 6% from the measured one (167 crystals), and the shear modulus 4%, mostly too high (57)."}, "notes": ["The constants are the independent ones, in Voigt's notation, with x along a and y in the plane of a and b.", "The first three moduli are a polycrystal's, as Hill's means of Reuss's and Voigt's bounds, and they give the sound speeds and the Debye temperature. The hydrostatic bulk modulus is a single crystal's, in the limit of zero pressure. The minimum conductivity is Cahill's estimate of what vibrations alone would carry in the same solid fully disordered, at high temperature, and isn't the crystal's.", "An elastically stable crystal can still have unstable vibrations.", "The remaining notes are on the crystal's structure and ground state.", "The gap of an oxide of Zn, Cd, In or tetravalent Sn in r²SCAN is often half the real one."], "values": {"bulk_modulus_GPa": 129, "shear_modulus_GPa": 30.9, "young_modulus_GPa": 85.8, "poisson_ratio": 0.39, "elastically_stable": true, "elastic_constants_GPa": {"C11": 165, "C12": 109, "C13": 102, "C22": 176, "C23": 106, "C33": 189, "C44": 30.0, "C55": 32.5, "C66": 23.4}, "density_g_per_cm3": 6.46, "hydrostatic_bulk_modulus_GPa": 129, "bulk_modulus_bounds_GPa": [129, 129], "shear_modulus_bounds_GPa": [30.4, 31.3], "universal_anisotropy_index": 0.16, "bulk_over_shear_modulus": 4.18, "young_moduli_along_x_y_z_GPa": [86.3, 91.6, 112], "linear_compressibilities_along_x_y_z_per_TPa": [3.03, 2.41, 2.31], "longitudinal_sound_speed_km_per_s": 5.13, "transverse_sound_speed_km_per_s": 2.19, "mean_sound_speed_km_per_s": 2.47, "debye_temperature_K": 311, "minimum_lattice_thermal_conductivity_W_per_m_K": 0.95}, "structure": {"cell": {"a": 6.666, "b": 5.839, "c": 5.415}, "sites": [["Cd", "2a", 0, 0.1474, 0], ["Cd", "4b", 0.2449, 0.3259, 0.4961], ["Be", "2a", 0, 0.8228, 0.4931], ["O", "2a", 0, 0.0914, 0.5959], ["O", "2a", 0, 0.818, 0.1909], ["O", "4b", 0.2081, 0.6884, 0.5922]], "relaxed_in": "r²SCAN", "starting_structure": "a calculated one from the Alexandria database"}, "ground_state": {"method": "r²SCAN", "program": "dft", "energy_above_hull_meV_per_atom": 107, "magnetic_order": "none"}, "run_times": {"this_property": ["r²SCAN relaxation in a fixed cell for the elastic constants, 7 runs (16 atoms, 240 k-points): from 13 s (1 step) to 54 s (5 steps) on 16 vCPUs (AMD EPYC), summing to 4.3 min.", "r²SCAN single point for the elastic constants (16 atoms, 240 k-points): 31 s on 4 vCPUs (AMD EPYC).", "Together these used 72 vCPU-minutes."]}}